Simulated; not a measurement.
{"formula": "UCu4Ag", "space_group": "F-43m", "property": "a calculation that gave no result", "of": {"calculation": "a slab", "settings": {"faces": 3, "most_electrons": 2100, "hybrid_electrons": 1200, "states": true, "thickness": 12, "hybrid": false}, "face": "(1 1 1)", "cut": "1 of 2"}, "method": {"name": "a slab, for the crystal as relaxed in r²SCAN", "program": "dft"}, "notes": ["The remaining notes are on the crystal's structure and ground state.", "A partly filled 5f shell has several states in r²SCAN, and a calculation can end in one that is up to 0.1 eV per atom above the lowest, with another gap and another ranking of the magnetic orders. In our tests, r²SCAN's volumes for metals with moments on uranium ran from 4% too small to 7% too large.", "DFT can miss strong correlation in the 5f bands of uranium, so the real states at the Fermi level may be quite different.", "r²SCAN can give a metal moments that are too large, or that the real one lacks, and can choose the wrong order."], "caution": "The crystal's structure or ground state is in some doubt; see the notes after the results.", "structure": {"cell": {"a": 7.143}, "sites": [["U", "4a", 0, 0, 0], ["Cu", "16e", 0.6237, 0.6237, 0.6237], ["Ag", "4c", 0.25, 0.25, 0.25]], "relaxed_in": "r²SCAN", "starting_structure": "a calculated one from the Materials Project"}, "ground_state": {"method": "r²SCAN", "program": "dft", "energy_above_hull_meV_per_atom": 0, "magnetic_order": "antiferromagnetic"}, "notes_on_the_results": {"notes": ["The slab of (1 1 1) gave no values. A run needed more time or memory than it was given.", "The remaining notes are on the crystal's structure and ground state.", "The ground state's moments on uranium are the spins alone, without the orbital moments that spin–orbit coupling brings. The real moments on uranium, and their order, may be quite different, and in many such metals they vanish."]}, "run_times": {"this_calculation": ["The learned potential PET-OMat, first guess at the structure, which DFT may not use (24 atoms): 12 s on 4 vCPUs (Intel Xeon).", "The learned potential PET-OMat, screening and relaxations of candidate slabs, 3 runs (at most 96 atoms): from 54 s (1 face) to 2.0 min (5 faces) on 16 vCPUs (Intel Xeon), summing to 4.0 min.", "r²SCAN relaxation in a fixed cell, with its SCF unconverged, 2 runs (72 atoms, 20 k-points, spin-polarised, cell with vacuum): 2.4 to 5.1 h each on 16 vCPUs (AMD EPYC).", "r²SCAN relaxation in a fixed cell, out of memory (72 atoms, 20 k-points, spin-polarised, cell with vacuum): 2 s on 32 vCPUs (AMD EPYC).", "r²SCAN relaxation in a fixed cell (72 atoms, 20 k-points, spin-polarised, cell with vacuum, 5 steps): 36 min on 32 vCPUs (Intel Xeon).", "r²SCAN relaxation in a fixed cell, 4 runs (spin-polarised, cell with vacuum): from 7.1 min (48 atoms, 36 k-points, 4 steps) to 49 min (72 atoms, 25 k-points, 7 steps) on 16 vCPUs, summing to 95 min.", "r²SCAN single point, 6 runs (spin-polarised): from 16 min (24 atoms, 640 k-points) to 55 min (24 atoms, 672 k-points) on 16 vCPUs, summing to 2.9 h.", "r²SCAN single point (72 atoms, 49 k-points, spin-polarised, cell with vacuum): 55 min on 32 vCPUs (Intel Xeon).", "r²SCAN single point, with its SCF unconverged, 2 runs (48 atoms, 64 k-points, spin-polarised, cell with vacuum): 1.9 to 5.0 h each on 32 vCPUs (Intel Xeon).", "r²SCAN single point, out of memory (48 atoms, 64 k-points, spin-polarised, cell with vacuum): 2 s on 32 vCPUs (Intel Xeon).", "Together these used 459 vCPU-hours."]}}